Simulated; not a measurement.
{"formula": "Ni3Al", "space_group": "Pm-3m", "property": "relaxed structure and ground state", "method": {"name": "vdW-DF2", "program": "VASP 6.6.1", "in_general": "The crystal is relaxed with density functional theory in VASP, a plane-wave PAW code, using vdW-DF2, a nonlocal van der Waals functional, with spin. DFT starts from a learned potential's guess (PET-MAD or PET-OMat) where that lies near the starting structure, and from the starting structure too where the guess goes far. A few collinear magnetic orders are tried wherever a moment survives, and the relaxation keeps the starting symmetry unless such an order lowers it. All this is at 0 K, for perfectly ordered crystals, without zero-point energy, spin–orbit coupling or a Hubbard U. VASP gives the energies, forces and stresses, and our own optimiser moves the atoms and the cell, with the stress corrected for the finite cutoff.", "caveats": ["This functional's exchange is a GGA's, which makes a magnetic insulator's gap far too narrow, or closes it. In our test rev-vdW-DF2 gave NiCl₂ 1.0 eV, where HSE06 gave 4.2."]}, "notes": ["This functional's exchange is a GGA's, which makes a magnetic insulator's gap far too narrow, or closes it. In our test rev-vdW-DF2 gave NiCl₂ 1.0 eV, where HSE06 gave 4.2."], "caution": "Some of these results are doubtful; see the notes after them.", "values": {"volume_Å3_per_atom": 12.09, "density_g_per_cm3": 6.97, "formation_energy_eV_per_atom": -0.419, "band_gap_eV": 0.0, "magnetic_order": "ferromagnetic", "net_spin_moment_μB_per_formula_unit": 0.72, "largest_atomic_spin_moment_μB": 0.27}, "structure": {"cell": {"a": 3.644}, "sites": [["Ni", "3c", 0, 0.5, 0.5], ["Al", "1a", 0, 0, 0]], "relaxed_in": "vdW-DF2", "starting_structure": "a calculated one from the Materials Project", "before_relaxation": {"space_group": "Pm-3m", "cell": {"a": 3.523}, "sites": [["Ni", "3c", 0, 0.5, 0.5], ["Al", "1a", 0, 0, 0]]}}, "notes_on_the_results": {"notes": ["Relaxed Ni₃Al: space group Pm-3m, 4 atoms in the primitive cell, 12.09 Å³ per atom, 6.97 g/cm³", "Neighbours: Ni has 8 Ni at 2.58 Å and 4 Al at 2.58 Å [cuboctahedron]. Al has 12 Ni at 2.58 Å [cuboctahedron]. The shortest Al–Al distance is 3.64 Å.", "Formation energy: −0.419 eV per atom, from ferromagnetic fcc Ni (space group Fm-3m) and fcc Al (space group Fm-3m).", "Magnetism: ferromagnetic, with a net moment of 0.72 μB per formula unit (μ₀M = 0.174 T). The moments within atomic spheres, whose radii are about 0.4 of each atom's shortest bond and so grow with it, are Ni 0.27 μB. DFT often gives a metal weak moments that the real one lacks, so these may not be real.", "This is the lowest state found from seven collinear starts. On the structure relaxed from parallel spins, rougher runs with fewer k-points give the states these energies in meV per Ni: parallel, 0; no moments, +7.4. With each relaxed and with the full k-points, the best other state lies 7.3 meV per Ni higher.", "Band gap (vdW-DF2): none, so it is a metal. The density of states at the Fermi level, averaged over about 0.1 eV, is 0.91 per eV per atom. Its spin polarisation is 65%, in favour of the minority spin."]}, "run_times": {"this_calculation": ["VASP, vdW-DF2 single point, 9 runs (light settings): from 15 s (4 atoms, 500 k-points) to 1.8 min (8 atoms, 250 k-points, spin-polarised) on 16 vCPUs, summing to 7.8 min.", "The learned potential PET-OMat, finite-difference Hessian to precondition DFT's relaxation, 3 runs (4 atoms): 6 to 8 s each on 4 vCPUs (AMD EPYC), summing to 21 s.", "VASP, vdW-DF2 relaxation, 3 runs (4 atoms): from 64 s (500 k-points, spin-polarised, 3 steps) to 2.4 min (2,916 k-points, spin-polarised, 3 steps) on 16 vCPUs, summing to 5.1 min.", "VASP, vdW-DF2 single point with band energies (4 atoms, 2,916 k-points, bands at 91 k-points, spin-polarised): 78 s on 16 vCPUs (Intel Xeon).", "Together these used 3.8 vCPU-hours."]}}